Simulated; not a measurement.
{"formula": "Sr2Ir7In12", "space_group": "P-6", "property": "Bader charges", "method": {"name": "r²SCAN, with Bader's analysis of the density", "program": "our DFT code", "known_error": "In our tests on over 100 crystals, our DFT code's and VASP's mean charges of an element differed by 0.01 e in the median, and by about 0.3 e at most, in perchlorates, where our DFT code's match a calculation with all the electrons."}, "notes": ["Sites are numbered by element in the order of the structure's list, and are given only where an element's atoms differ by 0.05 e or more.", "A Bader charge is not an oxidation state: in a salt it's usually smaller, and in an alloy it also counts how the atoms share the space.", "Our own script averages the atoms' charges, and gives any maximum of the density on a bond between two like atoms of a non-metal or metalloid to those atoms.", "Electrons between the atoms, as in an electride, count as an atom's unless the density has a maximum there.", "The values leave out spin–orbit coupling."], "values": {"mean_charges_e": {"Sr": 1.42, "Ir": -1.35, "In": 0.55}, "charges_of_unlike_sites_e": {"Ir1": -1.22, "Ir2": -1.32, "Ir3": -1.43, "In1": 0.45, "In2": 0.59, "In3": 0.48, "In4": 0.68}, "mean_basin_volumes_Å3": {"Sr": 19.2, "Ir": 25.9, "In": 18.6}}, "structure": {"cell": {"a": 10.927, "c": 4.284}, "sites": [["Sr", "1a", 0, 0, 0], ["Sr", "1d", "1/3", "2/3", 0.5], ["Ir", "1e", "2/3", "1/3", 0], ["Ir", "3j", 0.043, 0.448, 0], ["Ir", "3k", 0.2537, 0.2307, 0.5], ["In", "3j", 0.1334, 0.7311, 0], ["In", "3j", 0.3831, 0.1937, 0], ["In", "3k", 0.0326, 0.2758, 0.5], ["In", "3k", 0.5414, 0.4231, 0.5]], "relaxed_in": "r²SCAN", "starting_structure": "a calculated one from the Alexandria database"}, "ground_state": {"method": "r²SCAN", "program": "our DFT code", "energy_above_hull_meV_per_atom": 31, "magnetic_order": "none"}, "run_times": {"this_property": ["Our DFT code, r²SCAN single point with Bader charges (21 atoms, 300 k-points): 55 s on 16 vCPUs (Intel Xeon)."]}}